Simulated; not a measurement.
{"formula": "BeO", "space_group": "F-43m", "property": "second-order optical susceptibility", "method": {"name": "r²SCAN perturbation theory to third order, for the electrons at low frequency with the ions held", "program": "The DFT code for the response for the crystal's structure, with our own scripts for the figures over directions", "known_error": "In our tests on 17 crystals with gaps over 1.5 eV in r²SCAN, a main entry was typically 15% from the one measured with infrared light and at worst 3 times it, in NaNO₂, and small entries were far rougher."}, "notes": ["The response has local fields but no excitons, and keeps r²SCAN's own gap, which is about 7.8 eV on its k-mesh, though a mesh can miss the band edges.", "d is half of χ⁽²⁾, in Voigt's notation with x, y and z along a, b and c. Symmetry, and Kleinman's at low frequency, gives the entries that aren't listed, and all change sign in the inverted crystal.", "A powder's d is Kurtz and Perry's root mean square over orientations, which ignores phase matching. The largest d is a size, without its sign.", "Miller's ratio is the powder's d over the cube of the mean linear susceptibility.", "A direction in square brackets is a lattice vector's.", "The remaining notes are on the crystal's structure and ground state.", "The gap in r²SCAN is typically 20 to 30% too narrow, by our tests."], "caution": "The crystal's structure or ground state is in some doubt; see the notes after the results.", "structure": {"cell": {"a": 3.796}, "sites": [["Be", "4a", 0, 0, 0], ["O", "4c", 0.25, 0.25, 0.25]], "relaxed_in": "r²SCAN", "starting_structure": "a calculated one from the Alexandria database"}, "values": {"powder_d_pm_per_V": 0.18, "largest_d_with_pump_and_harmonic_polarised_alike_pm_per_V": 0.24, "light_polarised_for_that_d": "along [111]", "d_pm_per_V": {"d14": 0.21}, "refractive_index": 1.723, "miller_ratio_pm_per_V": 0.023}, "measured": ["Measured on BeO (bromellite (wurtzite type), P63mc): refractive index 1.719 (at 589 nm).", "Measured on BeO (hexagonal, P63mc): refractive index 1.72 (at 589 nm).", "Measured on BeO (hexagonal, P63mc): refractive index 1.719 (293 K)."], "ground_state": {"method": "r²SCAN", "program": "dft", "energy_above_hull_meV_per_atom": 7, "magnetic_order": "none"}, "notes_on_the_results": {"notes": ["The structure was relaxed with older ones.", "The remaining notes are on the crystal's structure and ground state.", "The crystal lies 7 meV per atom above another structure of this formula, a measured one (COD 9008861) in space group P6_3mc."]}, "run_times": {"this_property": ["r²SCAN DFPT Raman tensors and χ⁽²⁾ with their ground state (2 atoms, 6×6×6 k-mesh, further k-points of its own for the field's response): 6 s on 16 vCPUs (Intel Xeon)."]}}